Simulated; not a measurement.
{"formula": "Zn2InSbO6", "space_group": "C2/c", "property": "Mössbauer parameters", "of": {"nucleus": "121Sb"}, "method": {"name": "r²SCAN", "program": "dft", "known_error": "In our tests its isomer shifts missed 16 measured ones by 0.5 mm/s on average, and its quadrupole couplings missed 83 measured ones of various elements, three of them Sb's, by 10% in the median."}, "notes": ["The parameters are for atoms at rest. Velocities are for the γ ray of 37.13 keV. The coupling is eQVzz, for the ground level's tabulated quadrupole moment Q of −543 mb (Stone, IAEA, INDC(NDS)-0833, 2021).", "The isomer shift is against InSb, from the density at the nucleus by a straight line that is fitted to the measured shifts of 16 sites. In our tests that line put InSb itself at +0.47 mm/s, and not at zero. How well it ranks similar crystals hasn't been tested.", "Spin–orbit coupling is left out, which can move the gradients at and beside In and Sb. In our tests it moved some heavy elements' by next to nothing, and Bi's in Bi₂Se₃ by over half.", "The remaining notes are on the crystal's structure and ground state.", "The gap of an oxide of Zn, Cd, In or tetravalent Sn in r²SCAN is often half the real one."], "values": {"sites": {"Sb": {"isomer_shift_mm_per_s": 7.5, "quadrupole_coupling_mm_per_s": 4.23, "Vzz_1e21_V_per_m2": -9.65, "asymmetry": 0.03, "Vzz_axis": "towards a neighbouring O"}}}, "structure": {"cell": {"a": 10.966, "b": 9.045, "c": 5.842, "beta": 112.13}, "sites": [["Zn", "8f", 0.2037, 0.0707, 0.1491], ["In", "4e", 0, 0.4015, 0.25], ["Sb", "4e", 0, 0.7665, 0.25], ["O", "8f", 0.0919, 0.2457, 0.1104], ["O", "8f", 0.1054, 0.4092, 0.6771], ["O", "8f", 0.1405, 0.0907, 0.7842]], "relaxed_in": "r²SCAN", "starting_structure": "a calculated one from the Alexandria database"}, "ground_state": {"method": "r²SCAN", "program": "dft", "energy_above_hull_meV_per_atom": 91, "magnetic_order": "none"}, "notes_on_the_results": {"notes": ["By Löwdin's projections, Sb's valence shell holds 1.01 s and 1.77 p electrons, of which the p orbital along the axis of Vzz holds 0.59 electrons, and the two across it 0.59 each on average. These counts move charge from anions to cations, so they compare only between sites with like neighbours, and to about 0.03 electron. In our tests an imbalance of under 0.2 electron followed the gradient poorly. In a few test crystals an s electron was worth about −19 mm/s of shift, and a p electron +1."]}, "run_times": {"this_property": ["r²SCAN single point with electric field gradients (20 atoms, 144 k-points): 10 s on 16 vCPUs (AMD EPYC).", "r²SCAN single point (20 atoms, 144 k-points): 14 s on 16 vCPUs (AMD EPYC).", "Together these used 6.4 vCPU-minutes."]}}